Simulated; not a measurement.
{"formula": "Pt2InGe2", "space_group": "C2/m", "property": "relaxed structure and formation energy", "method": {"name": "r²SCAN", "program": "our DFT code", "known_error": "On alloys and other crystals with few anions or none in our tests, it missed measured formation enthalpies by 0.05 eV per atom and volumes by 1.5% on average. Its competing phases and elements may have used any of our builds. Put on one zero, their energies agreed within 0.13 meV per atom in nine of ten, but about one magnetic run in fifty ended in another state."}, "notes": ["A learned potential took the relaxation's first steps, and DFT finished it. No distortion of lower symmetry was looked for, except any that an order of spins or orbitals brings, so the crystal may be unstable against one.", "The values with spin–orbit coupling rest on a further run, with no atom moved. All the others leave it out. In our tests on six compounds, our DFT code and VASP differed by 0.01 eV per atom on average in the coupling's effect on the formation energy.", "The hull is built from a list of measured and predicted phases of these elements, in the same method. Most of those were relaxed by a learned potential and then loosely by DFT, which in a few left the potential's cell as it was.", "In our tests the cohesive energies of 22 transition metals missed by 0.4 eV per atom on average, and a compound carries its elements' errors in proportion.", "The states at the Fermi level are averaged over about 0.1 eV.", "The formation energy is relative to fcc Pt, tetragonal In and diamond Ge.", "Our list of phases has no other structure of this formula, so none was compared."], "values": {"formation_energy_eV_per_atom": -0.374, "energy_above_hull_meV_per_atom": 109, "cohesive_energy_eV_per_atom": 4.68, "band_gap_eV": 0.0, "states_at_fermi_level_per_eV_per_atom": 0.23, "unenhanced_sommerfeld_coefficient_mJ_per_K2_per_mol_of_atoms": 0.53, "density_g_per_cm3": 11.64, "volume_Å3_per_atom": 18.55, "magnetic_order": "none", "formation_energy_with_spin_orbit_eV_per_atom": -0.348, "band_gap_with_spin_orbit_eV": 0.0, "states_at_fermi_level_with_spin_orbit_per_eV_per_atom": 0.23, "dimensions_of_bonding": 3, "is_polar": false, "nearest_neighbours_Å": {"Ge–Ge": 2.52, "Pt–Ge": 2.53, "Pt–In": 2.82}, "neighbours": {"Pt": "4 Ge (2 at 2.53 and 2 at 2.59 Å), 2 In at 2.82 Å and 3 Pt (1 at 2.83 and 2 at 2.99 Å)", "In": "4 Pt at 2.82 Å and 4 Ge (2 at 3.11 and 2 at 3.25 Å)", "Ge": "2 Ge at 2.52 and 2.83 Å, 4 Pt (2 at 2.53 and 2 at 2.59 Å) and 2 In at 3.11 and 3.25 Å"}, "lowest_mixture_of_other_formulas": [{"formula": "Pt2Ge3", "space_group": "Pnma", "share_of_atoms": 0.625, "formation_energy_eV_per_atom": -0.408, "structure_is_from": "the Materials Project"}, {"formula": "PtIn2", "space_group": "Fm-3m", "share_of_atoms": 0.225, "formation_energy_eV_per_atom": -0.608, "structure_is_from": "the Materials Project"}, {"formula": "Pt3In2Ge", "space_group": "Cmcm", "share_of_atoms": 0.15, "formation_energy_eV_per_atom": -0.612, "structure_is_by_analogy": true}], "energy_above_that_mixture_meV_per_atom": 109}, "structure": {"cell": {"a": 5.834, "b": 7.023, "c": 4.887, "beta": 112.14}, "sites": [["Pt", "4g", 0, 0.2018, 0], ["In", "2c", 0, 0, 0.5], ["Ge", "4i", 0.399, 0, 0.2219]], "relaxed_in": "r²SCAN", "before_relaxation": {"source": "a calculated one from the Alexandria database", "space_group": "C2/m", "cell": {"a": 5.843, "b": 7.101, "c": 4.986, "beta": 112.52}, "sites": [["Pt", "4g", 0, 0.202, 0], ["In", "2c", 0, 0, 0.5], ["Ge", "4i", 0.4023, 0, 0.2227]]}}, "notes_on_the_results": {"notes": ["No lower state came from starting with parallel spins."]}, "run_times": {"relaxation_and_ground_state": ["The learned potential PET-MAD, first guess at the structure, which DFT may not use (5 atoms): 13 s on 4 vCPUs (AMD EPYC).", "Our DFT code, r²SCAN single point, 5 runs (5 atoms): from 7 s (100 k-points, spin-polarised) to 20 s (968 k-points) on 4 vCPUs, summing to 66 s.", "Our DFT code, r²SCAN relaxation, 2 runs (5 atoms): 11 s (384 k-points, 7 steps) and 15 s (968 k-points, 5 steps) on 16 vCPUs (AMD EPYC).", "Our DFT code, r²SCAN single point with band energies (5 atoms, 504 k-points, bands at 632 k-points): 9 s on 16 vCPUs (Intel Xeon).", "Our DFT code, r²SCAN single point with density of states (5 atoms, 245 k-points, 1,960-point k-mesh for the density of states): 9 s on 16 vCPUs (AMD EPYC).", "Our DFT code, r²SCAN+SOC single point with density of states (5 atoms, 245 k-points, 1,960-point k-mesh for the density of states): 26 s on 16 vCPUs (AMD EPYC).", "Together these used 24 vCPU-minutes."]}}